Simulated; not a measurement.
{"formula": "Y2Pd3Zn", "space_group": "P6_3/mmc", "property": "Bader charges", "method": {"name": "r²SCAN, with Bader's analysis of the density", "program": "our DFT code", "known_error": "In our tests on over 100 crystals, our DFT code's and VASP's mean charges of an element differed by 0.01 e in the median, and by about 0.3 e at most, in perchlorates, where our DFT code's match a calculation with all the electrons."}, "notes": ["A Bader charge is not an oxidation state: in a salt it's usually smaller, and in an alloy it also counts how the atoms share the space.", "Our own script averages the atoms' charges, and gives any maximum of the density on a bond between two like atoms of a non-metal or metalloid to those atoms.", "Electrons between the atoms, as in an electride, count as an atom's unless the density has a maximum there."], "structure": {"cell": {"a": 5.574, "c": 8.275}, "sites": [["Y", "4f", "1/3", "2/3", 0.0557], ["Pd", "6h", 0.8324, 0.6648, 0.25], ["Zn", "2a", 0, 0, 0]], "relaxed_in": "r²SCAN", "starting_structure": "a calculated one from the Alexandria database"}, "values": {"mean_charges_e": {"Y": 1.6, "Pd": -1.05, "Zn": -0.04}, "mean_basin_volumes_Å3": {"Y": 15.8, "Pd": 21.6, "Zn": 15.1}}, "ground_state": {"method": "r²SCAN", "program": "our DFT code", "energy_above_hull_meV_per_atom": 54, "magnetic_order": "none"}, "run_times": {"this_property": ["Our DFT code, r²SCAN single point with Bader charges (12 atoms, 486 k-points): 28 s on 4 vCPUs (AMD EPYC)."]}}